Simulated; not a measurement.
{"formula": "K2WBr6", "space_group": "I4/m", "property": "band gap", "method": {"name": "HSE06, without phonons or spin–orbit coupling", "program": "dft", "known_error": "In our one test on a magnet of a 4d or 5d metal HSE06's gap was about 2 eV wider than the measured one, and in 44 magnetic insulators of 3d metals it missed by 0.7 eV on average."}, "notes": ["Whether the gap is direct is judged in the zone of the magnetic cell, which is twice as large as the crystal's primitive cell and folds its bands.", "Spin–orbit coupling, which is left out, may change this gap.", "An atomic sphere holds only a third to three quarters of a 4d or 5d ion's spin.", "The remaining notes are on the crystal's structure and ground state.", "The magnetic orders were compared without spin–orbit coupling, which is strong on W, and can change which is lowest.", "r²SCAN+U+rVV10 can choose the wrong magnetic order, or give one to a crystal that really has none."], "caution": "The crystal's structure or ground state is in some doubt; see the notes after the results.", "structure": {"cell": {"a": 7.025, "c": 11.175}, "sites": [["K", "4d", 0, 0.5, 0.25], ["W", "2a", 0, 0, 0], ["Br", "4e", 0, 0, 0.2329], ["Br", "8h", 0.1928, 0.3047, 0]], "relaxed_in": "r²SCAN+U+rVV10 (U = 3 eV on W)", "starting_structure": "a calculated one, made by putting other elements into a structure from the Materials Project or the Crystallography Open Database and relaxing it with the learned potential PET-OMat"}, "values": {"band_gap_eV": 1.26, "gap_type": "indirect, but nearly direct", "least_direct_gap_eV": 1.28, "band_gap_with_spin_orbit_eV": null, "sizes_of_the_largest_moments_within_atomic_spheres_μB": {"W": 1.34}}, "ground_state": {"method": "r²SCAN+U+rVV10", "program": "dft", "energy_above_hull_meV_per_atom": 0, "band_gap_eV": 1.51, "band_gap_with_spin_orbit_eV": 1.42, "magnetic_order": "antiferromagnetic"}, "notes_on_the_results": {"notes": ["HSE06 with spin–orbit coupling isn't set up here for magnets. The change that the coupling makes in r²SCAN+U+rVV10 would leave a gap of 1.17 eV, but what it does to this partly filled shell there needn't hold in HSE06.", "The remaining notes are on the crystal's structure and ground state.", "The gap in r²SCAN+U+rVV10 may be too narrow, but a U on Mo or W can also open a gap in a crystal that is really a metal."]}, "run_times": {"this_property": ["HSE06 single point with band energies (18 atoms, 18 k-points, bands at 5 k-points, spin-polarised): 21 s on 16 vCPUs (AMD EPYC).", "HSE06 single point with band energies (18 atoms, 18 k-points, bands at 5 k-points, spin-polarised): 38 s on 32 vCPUs (Intel Xeon).", "PBEsol+U single point, 2 runs (18 atoms, 4 k-points, spin-polarised): 8 to 9 s each on 4 vCPUs (Intel Xeon).", "PBEsol+U search for the lowest filling of the orbitals (18 atoms, 4 k-points, spin-polarised, light settings): 48 s on 4 vCPUs (Intel Xeon).", "Together these used 30 vCPU-minutes."]}}